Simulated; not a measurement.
{"formula": "Pr5Si2O8(SeO3)3F", "space_group": "P-1", "property": "electric field gradients and quadrupole couplings", "method": {"name": "r²SCAN", "program": "our DFT code", "known_error": "In our tests on 74 crystals, 83 quadrupole couplings of various elements lay typically 10% from the measured ones, and within 25% four times in five, though small ones can be far off."}, "notes": ["The gradients are for atoms at rest. Vzz is the tensor's principal value of largest size. A coupling is the size of eQVzz/h, for the isotope's tabulated quadrupole moment Q (Stone, IAEA, INDC(NDS)-0833, 2021). A site's number counts its element's sites in the structure's order.", "Any hyperfine field from the 4f moments of Pr is left out.", "The remaining notes are on the crystal's structure and ground state.", "Pr is calculated as trivalent, with its 4f electrons held in the core, so their moment and levels are left out. Its PAW file is pslibrary's, regenerated with an added f projector that was set by agreement with VASP.", "Pr's filled 4f level can really lie above the anions' bands, and narrow the gap greatly.", "The gap in r²SCAN is usually too narrow, unless a real 4f level lies inside it."], "caution": "Some of these results are doubtful; see the notes after them.", "values": {"sites": {"Pr1": {"Vzz_1e21_V_per_m2": null}, "Pr2": {"Vzz_1e21_V_per_m2": null}, "Pr3": {"Vzz_1e21_V_per_m2": null}, "Pr4": {"Vzz_1e21_V_per_m2": null}, "Pr5": {"Vzz_1e21_V_per_m2": null}, "Si1": {"Vzz_1e21_V_per_m2": 2.27, "asymmetry": 0.13}, "Si2": {"Vzz_1e21_V_per_m2": 1.76, "asymmetry": 0.58}, "Se1": {"Vzz_1e21_V_per_m2": -36.9, "asymmetry": 0.08}, "Se2": {"Vzz_1e21_V_per_m2": -36.4, "asymmetry": 0.12}, "Se3": {"Vzz_1e21_V_per_m2": -35.1, "asymmetry": 0.1}, "O1": {"Vzz_1e21_V_per_m2": 3.64, "asymmetry": 0.29, "Vzz_axis": "towards a neighbouring Si", "isotope": "17O", "quadrupole_coupling_size_MHz": 2.26, "highest_NQR_line_MHz": 0.666}, "O2": {"Vzz_1e21_V_per_m2": 14.0, "asymmetry": 0.17, "Vzz_axis": "towards a neighbouring Se", "isotope": "17O", "quadrupole_coupling_size_MHz": 8.65, "highest_NQR_line_MHz": 2.58}, "O3": {"Vzz_1e21_V_per_m2": 3.96, "asymmetry": 0.37, "Vzz_axis": "towards a neighbouring Si", "isotope": "17O", "quadrupole_coupling_size_MHz": 2.45, "highest_NQR_line_MHz": 0.717}, "O4": {"Vzz_1e21_V_per_m2": 4.8, "asymmetry": 0.68, "Vzz_axis": "towards a neighbouring Si", "isotope": "17O", "quadrupole_coupling_size_MHz": 2.97, "highest_NQR_line_MHz": 0.83}, "O5": {"Vzz_1e21_V_per_m2": 14.0, "asymmetry": 0.07, "Vzz_axis": "towards a neighbouring Se", "isotope": "17O", "quadrupole_coupling_size_MHz": 8.64, "highest_NQR_line_MHz": 2.59}, "O6": {"Vzz_1e21_V_per_m2": 13.8, "asymmetry": 0.11, "Vzz_axis": "towards a neighbouring Se", "isotope": "17O", "quadrupole_coupling_size_MHz": 8.53, "highest_NQR_line_MHz": 2.55}, "O7": {"Vzz_1e21_V_per_m2": 13.6, "asymmetry": 0.1, "Vzz_axis": "towards a neighbouring Se", "isotope": "17O", "quadrupole_coupling_size_MHz": 8.42, "highest_NQR_line_MHz": 2.52}, "O8": {"Vzz_1e21_V_per_m2": 4.93, "asymmetry": 0.27, "Vzz_axis": "towards a neighbouring Si", "isotope": "17O", "quadrupole_coupling_size_MHz": 3.05, "highest_NQR_line_MHz": 0.902}, "O9": {"Vzz_1e21_V_per_m2": 13.4, "asymmetry": 0.19, "Vzz_axis": "towards a neighbouring Se", "isotope": "17O", "quadrupole_coupling_size_MHz": 8.28, "highest_NQR_line_MHz": 2.46}, "O10": {"Vzz_1e21_V_per_m2": 13.0, "asymmetry": 0.14, "Vzz_axis": "towards a neighbouring Se", "isotope": "17O", "quadrupole_coupling_size_MHz": 8.04, "highest_NQR_line_MHz": 2.4}, "O11": {"Vzz_1e21_V_per_m2": 3.77, "asymmetry": 0.26, "Vzz_axis": "towards a neighbouring Si", "isotope": "17O", "quadrupole_coupling_size_MHz": 2.34, "highest_NQR_line_MHz": 0.692}, "O12": {"Vzz_1e21_V_per_m2": 13.4, "asymmetry": 0.26, "Vzz_axis": "towards a neighbouring Se", "isotope": "17O", "quadrupole_coupling_size_MHz": 8.28, "highest_NQR_line_MHz": 2.45}, "O13": {"Vzz_1e21_V_per_m2": 3.81, "asymmetry": 0.77, "Vzz_axis": "towards a neighbouring Si", "isotope": "17O", "quadrupole_coupling_size_MHz": 2.36, "highest_NQR_line_MHz": 0.648}, "O14": {"Vzz_1e21_V_per_m2": 2.69, "asymmetry": 0.33, "Vzz_axis": "towards a neighbouring Si", "isotope": "17O", "quadrupole_coupling_size_MHz": 1.67, "highest_NQR_line_MHz": 0.49}, "O15": {"Vzz_1e21_V_per_m2": 13.0, "asymmetry": 0.19, "Vzz_axis": "towards a neighbouring Se", "isotope": "17O", "quadrupole_coupling_size_MHz": 8.05, "highest_NQR_line_MHz": 2.4}, "O16": {"Vzz_1e21_V_per_m2": 14.0, "asymmetry": 0.21, "Vzz_axis": "towards a neighbouring Se", "isotope": "17O", "quadrupole_coupling_size_MHz": 8.67, "highest_NQR_line_MHz": 2.58}, "O17": {"Vzz_1e21_V_per_m2": 3.38, "asymmetry": 0.4, "Vzz_axis": "towards a neighbouring Si", "isotope": "17O", "quadrupole_coupling_size_MHz": 2.09, "highest_NQR_line_MHz": 0.61}, "F": {"Vzz_1e21_V_per_m2": -2.7, "asymmetry": 0.26}}}, "structure": {"cell": {"a": 7.059, "b": 9.865, "c": 12.927, "alpha": 70.55, "beta": 76.87, "gamma": 69.47}, "sites": [["Pr", "2i", 0.0951, 0.1365, 0.3961], ["Pr", "2i", 0.298, 0.9738, 0.7365], ["Pr", "2i", 0.2983, 0.4185, 0.6228], ["Pr", "2i", 0.3107, 0.9197, 0.1441], ["Pr", "2i", 0.3524, 0.4701, 0.2605], ["Si", "2i", 0.1183, 0.7229, 0.3832], ["Si", "2i", 0.4779, 0.7941, 0.5287], ["Se", "2i", 0.0836, 0.6273, 0.8386], ["Se", "2i", 0.0869, 0.226, 0.8924], ["Se", "2i", 0.464, 0.2932, 0.0264], ["O", "2i", 0.0214, 0.9053, 0.3448], ["O", "2i", 0.0227, 0.0852, 0.8733], ["O", "2i", 0.0296, 0.6277, 0.3326], ["O", "2i", 0.0896, 0.6615, 0.5178], ["O", "2i", 0.0944, 0.8019, 0.7617], ["O", "2i", 0.0961, 0.3772, 0.2289], ["O", "2i", 0.143, 0.1614, 0.0221], ["O", "2i", 0.2456, 0.905, 0.526], ["O", "2i", 0.293, 0.5151, 0.78], ["O", "2i", 0.3224, 0.1947, 0.8112], ["O", "2i", 0.3542, 0.6904, 0.3185], ["O", "2i", 0.3626, 0.6732, 0.0881], ["O", "2i", 0.3778, 0.1703, 0.587], ["O", "2i", 0.4284, 0.1968, 0.3692], ["O", "2i", 0.4388, 0.692, 0.8711], ["O", "2i", 0.4537, 0.8987, 0.9499], ["O", "2i", 0.4916, 0.3879, 0.4418], ["F", "2i", 0.3468, 0.0482, 0.2565]], "relaxed_in": "r²SCAN", "starting_structure": "a calculated one from the Materials Project"}, "ground_state": {"method": "r²SCAN", "program": "our DFT code", "energy_above_hull_meV_per_atom": 0, "magnetic_order_without_4f_moments": "none"}, "notes_on_the_results": {"notes": ["In 10²¹ V/m², Vzz comes out as −9.1 (asymmetry 0.43) at Pr1, +11.7 (asymmetry 0.81) at Pr2, +8.15 (asymmetry 0.32) at Pr3, −11.5 (asymmetry 0.98) at Pr4 and −6.44 (asymmetry 0.85) at Pr5. That isn't given as a value, since the 4f electrons are frozen as a round shell, which leaves out their own gradient.", "By Löwdin's projections, O16's p orbital along the axis of Vzz holds 1.39 electrons, and the two across it 1.78 each on average; O2's p orbital along the axis of Vzz holds 1.40 electrons, and the two across it 1.78 each on average; O5's p orbital along the axis of Vzz holds 1.39 electrons, and the two across it 1.78 each on average. These counts move charge from anions to cations, so they compare only between sites with like neighbours, and to about 0.03 electron. In our tests such counts followed large changes of a gradient, but not always those of about 10%.", "Where the asymmetry is near 1, Vzz's sign and axis say little."]}, "run_times": {"this_property": ["Our DFT code, r²SCAN single point with electric field gradients (56 atoms, 60 k-points): 63 s on 16 vCPUs (AMD EPYC).", "Our DFT code, r²SCAN single point (56 atoms, 60 k-points): 96 s on 16 vCPUs (AMD EPYC).", "Together these used 42 vCPU-minutes."]}}